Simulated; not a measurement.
{"formula": "GeSe2", "space_group": "I-42d", "property": "a dopant's or impurity's charge states, levels and formation energy", "of": {"defect": "interstitial Ag"}, "series": ["Guests between the atoms in GeSe2 (I-42d)", "Ag between the atoms in different crystals"], "results": {"r²SCAN+rVV10": {"method": {"name": "r²SCAN+rVV10 supercell at one k-point, searched from several starting structures in PBEsol, corrected for its size, and set against HSE06's band edges, with the energies of the states that are stable or nearly so from a larger supercell of 96 atoms", "program": "VASP 6.6.1 for the supercells and the alignment of the band edges, and our DFT code for the host's permittivities, gap in HSE06 and competing phases, with our own scripts for the search, the relaxations and the size correction", "known_error": "As it's run here, against 10 measured levels of interstitials (all in Si or Ge), this method was 0.08 eV off on average, or 7% of the gap (18% at worst), where guessing mid-gap is 27% off. Any that it didn't find in the gap (2) count as at its edge. That passed our mark. As it's run here, against 33 measured levels of 4d and 5d metals on a site (21 in Si or Ge), this method was 0.18 eV off on average, or 14% of the gap (35% at worst), and mostly too high, where guessing mid-gap is 26% off. Any that it didn't find in the gap (5) count as at its edge. That passed our mark. The tests of the method as it's run here weren't blind: the calculation, and our rules for which values count, were refined after results on those cases had been seen, though nothing was fitted to them. Formation energies were checked only for 8 interstitial 3d metals in Si, and were 0.43 eV (16%) from measured ones on average, and mostly too low.", "formation_energies": "They are VASP's, all lowered by 0.02 eV, which is our DFT code's difference from it on single points at a charge of +1, each with its own elements. That is because VASP's PAW files here are lighter."}, "values": {"host_band_gap_in_HSE06_eV": 2.38, "stable_charges": [1, -1], "further_charges_may_be_stable": true, "transition_levels": [{"charges": "+1/-1", "above_valence_band_eV": 1.8, "below_conduction_band_eV": 0.58}], "formation_energy_with_fermi_level_at_valence_band_top_eV": {"+1": -0.95, "-1": 2.64, "-2": 5.02}, "formation_energy_with_fermi_level_in_mid_gap_eV": 0.23, "growth_for_these_energies": {"chemical_potentials_from_elements_at_0_K_eV": {"Ag": 0.0}}}, "bader_charges": {"method": "Bader's partition of r²SCAN+rVV10's density in our DFT code, on VASP's structures and spins, in units of e. They are usually much smaller than formal charges.", "by_the_cell's_charge": {"+1": {"guest": 0.33, "nearest_neighbours": [{"element": "Se", "count": 4, "mean_charge": -0.5, "in_the_perfect_crystal": -0.5}]}, "−1": {"guest": 0.3, "nearest_neighbours": [{"element": "Se", "count": 4, "mean_charge": -0.54, "in_the_perfect_crystal": -0.5}]}}}, "second_code": {"method": "Our DFT code repeated the stable states in r²SCAN+rVV10 as single points on VASP's structures and spins, with its own PAW files and its own energies of the elements. It then searched each for a lower electronic state, with the spin free and the atoms held. The structures, the band edges, any change in a larger supercell and any hydrogen-like estimate are taken from the first calculation, so those aren't checked.", "levels_above_valence_band": {"(+1/−1)": {"VASP_eV": 1.8, "dft_eV": 1.8, "difference_as_percent_of_the_gap": 0.3}}, "formation_energy_from_the_elements_in_mid_gap": {"VASP_eV": 0.25, "dft_eV": 0.23, "difference_as_percent": -7.9}, "search_by_charge": {"+1": "It found no state more than 0.05 eV lower.", "−1": "It found no state more than 0.05 eV lower."}}}, "HSE06": {"method": {"name": "HSE06 supercell at one k-point, with the atoms relaxed from where r²SCAN+rVV10 left them after a search in PBEsol, and corrected for its size, with r²SCAN+rVV10's changes of energy in a larger supercell of 96 atoms", "program": "Our DFT code, after the semilocal runs in VASP 6.6.1, with our own scripts for the search, the relaxations and the size correction", "known_error": "As it's run here, against 9 measured levels of interstitials (all in Si or Ge), this method was 0.13 eV off on average, or 12% of the gap (28% at worst), where guessing mid-gap is 26% off. Any that it didn't find in the gap (2) count as at its edge. That missed our pass mark, since it lacked over a fifth of the levels. It gave no value for 1 more. As it's run here, against 33 measured levels of 4d and 5d metals on a site (21 in Si or Ge), this method was 0.12 eV off on average, or 10% of the gap (32% at worst), and mostly too high, where guessing mid-gap is 26% off. Any that it didn't find in the gap (6) count as at its edge. That passed our mark. The tests of the method as it's run here weren't blind: the calculation, and our rules for which values count, were refined after results on those cases had been seen, though nothing was fitted to them."}, "values": {"host_band_gap_eV": 2.45, "stable_charges": [1, -1], "further_charges_may_be_stable": true, "transition_levels": [{"charges": "+1/-1", "above_valence_band_eV": 1.98, "below_conduction_band_eV": 0.47}]}}, "DD-RSH-CAM": {"method": {"name": "DD-RSH-CAM supercell at one k-point, with the atoms relaxed from where r²SCAN+rVV10 left them after a search in PBEsol, and corrected for its size, with r²SCAN+rVV10's changes of energy in a larger supercell of 96 atoms", "program": "Our DFT code, after the semilocal runs in VASP 6.6.1, with our own scripts for the search, the relaxations and the size correction", "known_error": "As it's run here, against 9 measured levels of interstitials (all in Si or Ge), this method was 0.23 eV off on average, or 20% of the gap (54% at worst), and mostly too high, where guessing mid-gap is 26% off. Any that it didn't find in the gap (2) count as at its edge. That missed our pass mark, since it lacked over a fifth of the levels. It gave no value for 1 more. As it's run here, against 31 measured levels of 4d and 5d metals on a site (21 in Si or Ge), this method was 0.17 eV off on average, or 13% of the gap (32% at worst), and mostly too high, where guessing mid-gap is 25% off. Any that it didn't find in the gap (6) count as at its edge. That passed our mark. It gave no value for 2 more. The tests of the method as it's run here weren't blind: the calculation, and our rules for which values count, were refined after results on those cases had been seen, though nothing was fitted to them."}, "values": {"host_band_gap_eV": 2.85, "stable_charges": [1, -1, -2], "further_charges_may_be_stable": true, "transition_levels": [{"charges": "+1/-1", "above_valence_band_eV": 2.25, "below_conduction_band_eV": 0.6}, {"charges": "-1/-2", "above_valence_band_eV": 2.82, "below_conduction_band_eV": 0.03}]}}}, "agreement": "The functionals r²SCAN+rVV10, HSE06 and DD-RSH-CAM agree that this defect can turn positive (a donor level) or negative (an acceptor level), but not on its charges: in r²SCAN+rVV10 and HSE06 it is stable at a charge of +1 and −1; in DD-RSH-CAM at +1, −1 and −2. A level counts here however deep it is, and needn't dope the crystal. Further charges may be stable in each. The one level that can be compared is (+1/−1): r²SCAN+rVV10, HSE06 and DD-RSH-CAM put it 76%, 81% and 79% of the way up their gaps, and differ by 5% of the gap. These results aren't independent: the hybrids start from r²SCAN+rVV10's structures and spins, or from each other's, and try no other charge, and r²SCAN+rVV10 takes HSE06's band edges.", "formation_energy_from_the_elements_in_mid_gap": {"about": "The guest comes from its element at 0 K, and any atom that it replaces returns to its own, so no compound limits their chemical potentials. The Fermi level is in the middle of HSE06's gap, and each method has its own lowest charge there. The elements have r²SCAN's structures and magnetic orders in each method, but for weak moments and moves worth under 0.05 eV, and any change that r²SCAN found in a larger supercell is added in each. Unless it's noted otherwise, the r²SCAN and rev-vdW-DF2 values are VASP's, shifted by our DFT code's difference from it on single points in r²SCAN. The HSE06 value comes from the same code and supercells as its levels, with no dispersion forces. The rev-vdW-DF2 value comes from single points in VASP on r²SCAN's structures and spins, at each charge within 0.5 eV of the lowest in r²SCAN. HSE06's and rev-vdW-DF2's formation energies haven't been checked against measurements.", "r²SCAN+rVV10": {"program": "VASP, shifted towards our DFT code", "charge": 1, "energy_eV": 0.23}, "HSE06": {"program": "our DFT code", "charge": 1, "energy_eV": 0.13, "by_charge_with_fermi_level_at_valence_band_top_eV": {"+1": -1.09, "−1": 2.86}}, "rev-vdW-DF2": {"program": "VASP, shifted towards our DFT code", "charge": 1, "energy_eV": 0.16}, "agreement": {"on_the_sign": "they agree", "spread_eV": 0.1, "spread_as_percent_of_the_mean_size": 58}}, "explaining_quantities": {"about": "These are for the first supercell, and the charges that came out stable, except those whose energy is only an estimate. Each functional relaxes from the last one's structure, and stops once it's predicted to gain under 8 meV more (16 in r²SCAN, after its first step), so distances may be a few hundredths of an Å off its own minimum, or still the last one's. One k-point can split bonds that should be equal, by as much as 6% for a soft centre in a narrow gap, and so a splitting of that size doesn't show a real distortion. A guest's move off its site may be false too. Orbitals are Kohn–Sham ones at the supercell's one k-point, which misses the band edges, and count from that functional's own valence-band top with no correction for the cell's charge, so they aren't transition levels. The nearest atoms needn't all be bonded.", "host_band_edges_on_r²SCAN+rVV10's_structure_with_the_mean_potentials_aligned": {"r²SCAN+rVV10": {"valence_band_top_eV": 0.0, "conduction_band_bottom_eV": 1.8}, "HSE06": {"valence_band_top_eV": -0.28, "conduction_band_bottom_eV": 2.09}}, "host_static_permittivity_in_r²SCAN_principal_values": [9.4, 9.4, 10.5], "r²SCAN+rVV10": {"moments_and_shares": "within VASP's atomic spheres", "by_charge": {"+1": {"nearest_atoms_Å": {"Se": [2.62, 2.62, 2.62, 2.63]}, "largest_move_of_a_host_atom_Å": 0.3, "the_cell's_moment_μB": 0, "highest_filled_orbital": {"eV": -0.15, "percent_on_the_guest": 4}, "lowest_empty_orbital": {"eV": 2.01, "percent_on_the_guest": 1}}, "-1": {"nearest_atoms_Å": {"Se": [2.59, 2.6, 2.65, 2.66]}, "largest_move_of_a_host_atom_Å": 0.6, "the_cell's_moment_μB": 0, "highest_filled_orbital": {"eV": 0.53, "percent_on_the_guest": 1}, "lowest_empty_orbital": {"eV": 1.93, "percent_on_the_guest": 0}}}}, "HSE06": {"moments_and_shares": "Hirshfeld's and Voronoi's, in our DFT code", "by_charge": {"+1": {"nearest_atoms_Å": {"Se": [2.63, 2.63, 2.63, 2.63]}, "largest_move_of_a_host_atom_Å": 0.29, "the_cell's_moment_μB": 0, "highest_filled_orbital": {"eV": -0.18, "percent_on_the_guest": 2}, "lowest_empty_orbital": {"eV": 2.66, "percent_on_the_guest": 0}}, "-1": {"nearest_atoms_Å": {"Se": [2.6, 2.61, 2.65, 2.66]}, "largest_move_of_a_host_atom_Å": 0.64, "the_cell's_moment_μB": 0, "highest_filled_orbital": {"eV": 0.75, "percent_on_the_guest": 0}, "lowest_empty_orbital": {"eV": 2.46, "percent_on_the_guest": 0}}}}, "DD-RSH-CAM": {"moments_and_shares": "Hirshfeld's and Voronoi's, in our DFT code", "by_charge": {"+1": {"nearest_atoms_Å": {"Se": [2.64, 2.64, 2.64, 2.65]}, "largest_move_of_a_host_atom_Å": 0.3, "the_cell's_moment_μB": 0, "highest_filled_orbital": {"eV": -0.19, "percent_on_the_guest": 1}, "lowest_empty_orbital": {"eV": 3.09, "percent_on_the_guest": 1}}, "-1": {"nearest_atoms_Å": {"Se": [2.62, 2.63, 2.67, 2.68]}, "largest_move_of_a_host_atom_Å": 0.64, "the_cell's_moment_μB": 0, "highest_filled_orbital": {"eV": 0.87, "percent_on_the_guest": 0}, "lowest_empty_orbital": {"eV": 2.87, "percent_on_the_guest": 0}}, "-2": {"nearest_atoms_Å": {"Se": [2.63, 2.66, 2.69, 2.72]}, "largest_move_of_a_host_atom_Å": 0.75, "the_cell's_moment_μB": 1, "moment_on_the_guest_μB": 0.0, "highest_filled_orbital": {"eV": 1.38, "percent_on_the_guest": 0}, "lowest_empty_orbital": {"eV": 2.58, "percent_on_the_guest": 0}}}}}, "structure": {"host": {"relaxed_in": "r²SCAN+rVV10", "relaxed_by": "our DFT code", "cell": {"a": 5.793, "c": 9.642}, "sites": [["Ge", "4a", 0, 0, 0], ["Se", "8d", 0.2477, 0.25, 0.125]], "starting_structure": "a calculated one from the Materials Project"}, "defect_in_r²SCAN+rVV10": {"supercell_vectors_Å": [[-11.586, 0.0, 0.0], [0.0, -11.586, 0.0], [-5.793, -5.793, 9.642]], "the_16_nearest_atoms_from_the_guest_by_charge_Å": {"+1": [["Se", -1.48, 1.63, -1.42], ["Se", 1.46, -1.63, -1.44], ["Se", -1.61, -1.48, 1.44], ["Se", 1.62, 1.47, 1.45], ["Ge", 2.87, 0.01, -2.49], ["Ge", -2.89, 0.0, -2.48], ["Ge", -0.02, 2.88, 2.51], ["Ge", 0.0, -2.9, 2.5], ["Ge", 2.91, 2.89, 0.0], ["Ge", 2.88, -2.94, 0.0], ["Ge", -2.93, -2.9, 0.0], ["Ge", -2.91, 2.92, 0.02], ["Se", 1.41, 1.45, -3.66], ["Se", -1.46, 1.41, 3.67], ["Se", -1.44, -1.45, -3.67], ["Se", 1.45, -1.45, 3.68]], "-1": [["Se", -1.66, 1.5, -1.32], ["Se", 1.72, -1.5, -1.26], ["Se", 1.54, 1.6, 1.45], ["Se", -1.52, -1.62, 1.47], ["Ge", 0.13, -2.79, -2.41], ["Ge", -0.06, 2.79, -2.48], ["Ge", -3.02, 0.0, 2.47], ["Ge", 3.08, 0.05, 2.48], ["Ge", -2.87, -2.9, -0.01], ["Se", -1.44, 1.43, 3.55], ["Ge", 2.91, 2.88, -0.03], ["Se", 1.52, -1.42, 3.55], ["Ge", -2.88, 2.96, 0.32], ["Ge", 2.92, -2.94, 0.47], ["Se", -1.33, -1.42, -3.69], ["Se", 1.41, 1.45, -3.78]]}}}, "notes": {"on all the methods": ["Charges from +3 to −2 were calculated, in a supercell of 48 atoms whose images lie 11.6 Å apart. There, at one mean-value k-point, away from Γ, VASP relaxed 133 defect structures with PBEsol, and then, with r²SCAN+rVV10, the best at each charge that the defect held. A relaxation stops, often at its first step in the second functional, once it is predicted to gain under 4 meV more in the first or 8 meV in the second (16 after its first step), and that gain is counted. One that runs out of steps may have up to 50 meV left. The size correction (after Kumagai and Oba) uses a static permittivity of 9.4 to 10.5 by axis. Of the structures in PBEsol, 96 began from random places, at charges of +1, 0, −1 and −2, and seven of these came to no usable end. An earlier best structure at each such charge was also relaxed further in PBEsol, towards a tolerance of 0.2 meV. Where PBEsol left other forms near the best there, the lowest few were relaxed in r²SCAN+rVV10 too. That stage, with its finds carried to nearby charges, lowered the first supercell's own state by 0.06 eV at 0, 0.33 eV at −1 and 0.20 eV at −2. Since the first supercell's size can decide between close structures, six more of them, at charges of −1 and −2, were relaxed in r²SCAN+rVV10 in a larger one too. No clearly lower state came of that.", "Only its likeliest places and some random ones were calculated, so a lower one may have been missed.", "A guest that takes a host atom's site, and leaves that atom between the others, can count as this defect too, but the search often misses such forms. The values aren't compared with those of the two as separate defects, which may cost less.", "Only the nearest neighbours are listed, so longer bonds may be left out.", "Every value leaves out spin–orbit coupling, which in r²SCAN+rVV10 narrows the host's gap by 0.06 eV (4%).", "The host was relaxed with its symmetry kept. On a coarser k-mesh that both codes took, VASP's gap with the supercell's PAW files differs from our DFT code's in HSE06 by +0.000 eV (+0.0%), and in DD-RSH-CAM by −0.019 eV (−0.7%).", "DD-RSH-CAM's share of exact exchange comes from the electronic permittivity in r²SCAN, and wasn't made self-consistent. Fitted to the screening in the random-phase approximation on r²SCAN's bands, its inverse range is 1.19 Å⁻¹.", "The search can still miss a lower structure. In 91 settled defects of a random sample, twelve further random starting structures at each charge that they held lowered the least energy at some Fermi level by over 0.1 eV in 11, in r²SCAN's first supercell. The median of those falls was 0.4 eV (17% of the gap), and the largest 1.9 eV. Counting unstable charges too, 27 of 424 states fell by over 0.1 eV. This record's search had one more round than was tested there, and how often that still misses a structure wasn't measured.", "At a charge of 0, −1 and −2, the search's last stage replaced its earlier state, for a gain of under 0.5 eV. That earlier state could still be the lower in a larger supercell or a hybrid.", "To scale any error here, 0.1 eV is 4.2% of this crystal's gap in HSE06. The tests and other runs of ours that the methods' notes cite mostly used earlier builds of the programs."], "on r²SCAN+rVV10": ["Aligned by the mean electrostatic potential, HSE06's valence-band top lies 0.28 eV below r²SCAN+rVV10's, and its conduction-band bottom 0.29 eV above r²SCAN+rVV10's, whose gap is 1.80 eV with the supercell's settings. Unless it is said below, a deep level stays put while those edges move, so its depth changes by that edge's shift.", "With r²SCAN+rVV10, VASP also relaxed the states that are stable or nearly so in a larger supercell, of 96 atoms whose images lie 15.1 Å apart, and corrected them likewise. That changed their energies by +0.01 eV at +1, +0.02 eV at 0, −0.01 eV at 0 with the electron trapped, +0.12 eV at −1 and +0.16 eV at −2. The results include those changes, while the structures and the relaxation that follows a capture are the first cell's. Any other charge takes the change of the nearest one that was repeated without a trapped carrier. Counting from the valence-band top, the first cell alone gave (+1/−1) at 1.74 eV; (−1/−2) at 2.34 eV.", "The level (+1/−1) takes more than one electron at once, but there the charge 0 lies 0.09 eV higher with its electron self-trapped (and its self-interaction taken out), so near that a negative U isn't shown.", "At a charge of +1, it has 4 Se at 2.62 Å. At a charge of −1, it has 4 Se at 2.59 to 2.66 Å.", "The following capture's numbers are only for information, and aren't settled, since one of its two states is never stable. At a charge of 0 the defect can capture a hole from the valence-band top, which frees 1.89 eV. The atoms then move, by 6.3 amu^½ Å in mass-weighted distance, and give 0.71 eV to phonons, so the emission peaks at 1.18 eV. Of that relaxation, 0.07 eV is the correction for the cell's size, mostly for the ions' polarisation beyond it. The motion and its forces are only those within the cell. By the forces that set off that motion, the phonons' mean energy is 17 meV, and so the Huang–Rhys factor is 41. That makes the band 0.26 eV wide at half its height in the cold, and 0.46 eV at 300 K. The two states' parabolas cross 0.49 eV up, which is the classical barrier to capture without light. Any error in HSE06's gap passes into these energies. This capture is at the level (+1/0), 1.89 eV above the valence-band top and 0.49 eV below the conduction-band bottom. That isn't among the levels above, since the state at a charge of 0 misses being stable by 0.09 eV where it comes nearest. In that state the electron traps itself. 25% of its orbital is on one Ge, with 52% in all on four Se nearby. The Ge's 4 bonds to Se, of 2.36 to 2.40 Å, lengthen by between 0.07 and 0.20 Å. The Ge moves 0.23 Å relative to those neighbours.", "At a charge of −1 at least one starting structure didn't settle, or moved atoms too far out for this cell, and is left out. Where Ag has a partly filled d or f shell, its levels are less sure, since r²SCAN misplaces such a shell. The search stops at a charge of −2, though the defect may have room for more electrons. So a level may be missing, and the formation energy too high where the Fermi level is high. Runs beyond it were made, but some didn't settle or moved atoms too far out for this cell.", "With the Fermi level at the valence-band top, the formation energy is 0.93 eV at a charge of 0. By these runs that charge is never stable.", "The formation energies count from the elements at 0 K, and not from a real growth, since a compound that limits that is held out so that predictions can be checked on it. So they don't tell how readily the defect forms, and may be below zero."], "on HSE06": ["Our DFT code then relaxed the perfect cell and five of the defect's structures in HSE06, on the same lattice but without dispersion forces. The perfect cell's atoms moved by up to 0.02 Å, which gained 0.05 eV, and the defect's structures were given the same moves beforehand. The valence-band top and the gap of 2.44 eV are HSE06's by our DFT code for the crystal's own cell, whose atoms were relaxed likewise, but on a k-mesh and with its symmetry kept. That widened the gap by 0.07 eV.", "At each structure's end our DFT code searched for a lower electronic state, with the net spin free. The atoms were held in that search, so it can miss a state that is lower only once they have moved. For the states that count it found none more than 0.03 eV lower.", "With r²SCAN+rVV10, VASP also relaxed the states that are stable or nearly so in a larger supercell, of 96 atoms whose images lie 15.1 Å apart, and corrected them likewise. That changed their energies by +0.01 eV at +1, −0.01 eV at 0, +0.12 eV at −1 and +0.16 eV at −2. HSE06 wasn't run in that cell, and its energies at those charges are given the same changes. Any other charge takes the change of the nearest one that was repeated without a trapped carrier. Where its own electron is spread and not trapped, that state takes the change of the one without it.", "As the Fermi level rises through the gap, the defect's charge goes from +1 to −1. (+1/−1) lies 1.98 eV above the valence-band top and 0.47 eV below the conduction-band bottom. It takes more than one electron at once, but there the charge 0 lies 0.10 eV higher, so near that a negative U isn't shown.", "Counting from the valence-band top, the study from r²SCAN+rVV10's energies, in HSE06's gap of 2.38 eV on r²SCAN's structure, has (+1/−1) at 1.80 eV.", "At a charge of +1, it has 4 Se at 2.63 Å. At a charge of −1, it has 4 Se at 2.60 to 2.66 Å.", "The defect's own relaxation in HSE06 gained 0.01 eV at +1, 0.03 eV at 0, 0.03 eV at −1 and 0.08 eV at −2.", "The following capture's numbers are only for information, and aren't settled, since one of its two states isn't counted as stable. At a charge of −1 the defect can capture a hole from the valence-band top, which frees 1.88 eV. The atoms then move, by 14.6 amu^½ Å in mass-weighted distance, and give 0.76 eV to phonons, so the emission peaks at 1.12 eV. Of that relaxation, 0.06 eV is the correction for the cell's size, mostly for the ions' polarisation beyond it. The motion and its forces are only those within the cell. By the forces that set off that motion, the phonons' mean energy is 15 meV, and so the Huang–Rhys factor is 51. That makes the band 0.25 eV wide at half its height in the cold, and 0.47 eV at 300 K. The two states' parabolas cross 0.42 eV up, which is the classical barrier to capture without light. Any error in HSE06's gap passes into these energies. The two charges' structures weren't found in matching places and orientations, and copies that are alike in the crystal can differ in energy in this supercell at its one k-point. So the final state was relaxed again from its copy nearest the initial structure, and ended 0.06 eV higher. The forces lead towards that copy, so the relaxation and distance above are to it. This capture is at the level (0/−1), 1.88 eV above the valence-band top and 0.56 eV below the conduction-band bottom. That isn't among the levels above, since the state at a charge of 0 misses being stable by 0.10 eV where it comes nearest. In that state, with one unpaired electron and 63% of the atoms' spin on two Se and one Ge, it has 4 Se at 2.61 to 2.65 Å.", "At a charge of −1 at least one starting structure didn't settle, or moved atoms too far out for this cell, and is left out. Where Ag has a partly filled d or f shell, its levels are less sure, since its starting structures and spins come from semilocal functionals, and a hybrid too can misplace such a shell. The search stops at a charge of −2, though the defect may have room for more electrons. So a level may be missing where the Fermi level is high. Runs beyond it were made, but some didn't settle or moved atoms too far out for this cell.", "HSE06 often makes so wide a gap too narrow, by a few tenths of an eV or, in the widest, by over 2 eV, so levels may lie further from one edge or both than is given, and one just inside the true gap may be missed."], "on DD-RSH-CAM": ["Our DFT code then relaxed the perfect cell and five of the defect's structures in DD-RSH-CAM, on the same lattice but without dispersion forces. The perfect cell's atoms moved by up to 0.02 Å, which gained 0.07 eV, and the defect's structures were given the same moves beforehand. The valence-band top and the gap of 2.85 eV are DD-RSH-CAM's by our DFT code for the crystal's own cell, whose atoms were relaxed likewise, but on a k-mesh and with its symmetry kept. That widened the gap by 0.09 eV. DD-RSH-CAM's share of exact exchange falls from 100% at short range to 14% at long range, which is the inverse of the crystal's electronic permittivity, and is half way between at 0.4 Å.", "At each structure's end our DFT code searched for a lower electronic state, with the net spin free. The atoms were held in that search, so it can miss a state that is lower only once they have moved. For the states that count it found none more than 0.03 eV lower.", "With r²SCAN+rVV10, VASP also relaxed the states that are stable or nearly so in a larger supercell, of 96 atoms whose images lie 15.1 Å apart, and corrected them likewise. That changed their energies by +0.01 eV at +1, −0.01 eV at 0, +0.12 eV at −1 and +0.16 eV at −2. DD-RSH-CAM wasn't run in that cell, and its energies at those charges are given the same changes. Any other charge takes the change of the nearest one that was repeated without a trapped carrier. Where its own electron is spread and not trapped, that state takes the change of the one without it.", "As the Fermi level rises through the gap, the defect's charge goes from +1 to −1, then −2. (+1/−1) lies 2.25 eV above the valence-band top and 0.60 eV below the conduction-band bottom. It takes more than one electron at once, but there the charge 0 lies 0.08 eV higher, so near that a negative U isn't shown. (−1/−2) lies 2.82 eV above the valence-band top and 0.03 eV below the conduction-band bottom.", "Counting from the valence-band top, the study from r²SCAN+rVV10's energies, in HSE06's gap of 2.4 eV, has (+1/−1) at 1.80 eV. That puts (+1/−1) 0.58 eV below HSE06's conduction-band bottom.", "At a charge of +1, it has 4 Se at 2.64 Å. At a charge of −1, it has 4 Se at 2.62 to 2.68 Å. At a charge of −2, with one unpaired electron and 66% of the atoms' spin on two Se and one Ge, it has 4 Se at 2.63 to 2.72 Å, and 2 Se atoms have moved 0.6 to 0.8 Å off their sites.", "The defect's own relaxation in DD-RSH-CAM gained 0.01 eV at +1, 0.03 eV at 0, 0.03 eV at −1 and 0.10 eV at −2.", "The following capture's numbers are only for information, and aren't settled, since one of its two states isn't counted as stable. At a charge of −1 the defect can capture a hole from the valence-band top, which frees 2.17 eV. The atoms then move, by 14.7 amu^½ Å in mass-weighted distance, and give 0.78 eV to phonons, so the emission peaks at 1.39 eV. Of that relaxation, 0.06 eV is the correction for the cell's size, mostly for the ions' polarisation beyond it. The motion and its forces are only those within the cell. By the forces that set off that motion, the phonons' mean energy is 15 meV, and so the Huang–Rhys factor is 52. That makes the band 0.25 eV wide at half its height in the cold, and 0.48 eV at 300 K. The two states' parabolas cross 0.62 eV up, which is the classical barrier to capture without light. Any error in DD-RSH-CAM's gap passes into these energies. The two charges' structures weren't found in matching places and orientations, and copies that are alike in the crystal can differ in energy in this supercell at its one k-point. So the final state was relaxed again from its copy nearest the initial structure, and ended 0.06 eV higher. The forces lead towards that copy, so the relaxation and distance above are to it. This capture is at the level (0/−1), 2.17 eV above the valence-band top and 0.69 eV below the conduction-band bottom. That isn't among the levels above, since the state at a charge of 0 misses being stable by 0.08 eV where it comes nearest. In that state, with one unpaired electron and 65% of the atoms' spin on two Se and one Ge, it has 4 Se at 2.64 to 2.68 Å.", "At a charge of −1 at least one starting structure didn't settle, or moved atoms too far out for this cell, and is left out. Where Ag has a partly filled d or f shell, its levels are less sure, since its starting structures and spins come from semilocal functionals, and a hybrid too can misplace such a shell. That near the conduction-band bottom, and at so high a charge, (−1/−2) may not lie in the gap at all, given the error of the correction for the cell's size. The search stops at a charge of −2, though the defect may have room for more electrons. So a level may be missing where the Fermi level is high. Runs beyond it were made, but some didn't settle or moved atoms too far out for this cell."]}, "run_times": ["HSE06 single point, with a search for lower states, in our DFT code, 2 runs (48 to 49 atoms): 215 to 275 s each on 8 vCPUs (AMD EPYC).", "HSE06 relaxation, with a search for lower states, in our DFT code, 8 runs (48 to 49 atoms): 285 to 1,374 s each on 8 vCPUs (AMD EPYC, Intel Xeon).", "HSE06 band edges of the host in our DFT code, 2 runs (6 atoms): 14 to 20 s each on 16 vCPUs (AMD EPYC).", "HSE06 relaxation of the host's own cell in our DFT code (6 atoms): 11 s on 8 vCPUs (AMD EPYC).", "DD-RSH-CAM single point, with a search for lower states, in our DFT code, 2 runs (48 to 49 atoms): 403 to 534 s each on 8 vCPUs (AMD EPYC, Intel Xeon).", "DD-RSH-CAM relaxation, with a search for lower states, in our DFT code, 8 runs (48 to 49 atoms): 378 to 1,990 s each on 8 vCPUs (AMD EPYC, Intel Xeon).", "DD-RSH-CAM band edges of the host in our DFT code, 2 runs (6 atoms): 26 to 28 s each on 16 vCPUs (AMD EPYC).", "DD-RSH-CAM relaxation of the host's own cell in our DFT code (6 atoms): 17 s on 8 vCPUs (AMD EPYC).", "HSE06 single point of a reference in our DFT code (1 atoms): 9 s on 8 vCPUs (AMD EPYC).", "r²SCAN+rVV10 single point, with a search for lower states, in our DFT code, 3 runs (48 to 49 atoms): 47 to 62 s each on 8 vCPUs (AMD EPYC).", "r²SCAN+rVV10 single point of a reference in our DFT code (1 atoms): 4 s on 8 vCPUs (AMD EPYC)."]}